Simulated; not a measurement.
{"formula": "Ag12Zn3Sn", "space_group": "P4/mmm", "property": "relaxed structure and formation energy", "method": {"name": "r²SCAN", "program": "dft", "known_error": "On alloys and other crystals with few anions or none in our tests, it missed measured formation enthalpies by 0.05 eV per atom and volumes by 1.5% on average. Its competing phases and elements may have used any of our builds. Put on one zero, their energies agreed within 0.13 meV per atom in nine of ten, but about one magnetic run in fifty ended in another state."}, "notes": ["A learned potential took the relaxation's first steps, and DFT finished it. No distortion of lower symmetry was looked for, except any that an order of spins or orbitals brings, so the crystal may be unstable against one.", "The values with spin–orbit coupling rest on a further run, with no atom moved. All the others leave it out.", "The hull is built from a list of measured and predicted phases of these elements, in the same method. Most of those were relaxed by a learned potential and then loosely by DFT, which in a few left the potential's cell as it was.", "In our tests the cohesive energies of 22 transition metals missed by 0.4 eV per atom on average, and a compound carries its elements' errors in proportion.", "The states at the Fermi level are averaged over about 0.1 eV.", "A label such as Ag1 counts that element's sites, in the structure's order.", "The formation energy is relative to fcc Ag, hcp Zn and grey Sn.", "Our list of phases has no other structure of this formula, so none was compared.", "r²SCAN puts grey tin, the reference for Sn, about 0.1 eV per atom too far below white tin, the metal (against the real difference in Mehl et al., arXiv:2010.07168). So a metal's formation energy can be about 0.1 eV too high for each Sn atom, as our fit to measured intermetallics also finds, with a wide scatter. That changes its energy above the hull only where elemental Sn is a competing phase."], "values": {"formation_energy_eV_per_atom": 0.007, "energy_above_hull_meV_per_atom": 28, "cohesive_energy_eV_per_atom": 2.62, "band_gap_eV": 0.0, "states_at_fermi_level_per_eV_per_atom": 0.26, "unenhanced_sommerfeld_coefficient_mJ_per_K2_per_mol_of_atoms": 0.61, "density_g_per_cm3": 9.79, "volume_Å3_per_atom": 17.06, "magnetic_order": "none", "formation_energy_with_spin_orbit_eV_per_atom": 0.007, "band_gap_with_spin_orbit_eV": 0.0, "states_at_fermi_level_with_spin_orbit_per_eV_per_atom": 0.26, "dimensions_of_bonding": 3, "is_polar": false, "nearest_neighbours_Å": {"Ag–Ag": 2.84, "Ag–Zn": 2.84, "Ag–Sn": 2.91}, "neighbours": {"Ag1 and Ag3": "8 Ag at 2.84 Å and 4 Zn at 2.91 Å [cuboctahedron]", "Ag2": "4 Sn at 2.91 Å and 8 Ag at 2.99 Å [cuboctahedron]", "Ag4": "8 Ag (4 at 2.84 and 4 at 2.91 Å) and 4 Zn (2 at 2.84 and 2 at 2.85 Å) [cuboctahedron]", "Ag5": "2 Zn at 2.84 Å, 8 Ag (2 at 2.84, 4 at 2.91 and 2 at 2.99 Å) and 2 Sn at 2.99 Å [cuboctahedron]", "Zn1 and Zn2": "12 Ag at 2.84 to 2.91 Å [cuboctahedron]", "Sn": "12 Ag (4 at 2.91 and 8 at 2.99 Å) [cuboctahedron]"}, "shortest_distances_of_other_pairs_Å": {"Zn–Zn": 3.91}, "lowest_mixture_of_other_formulas": [{"formula": "Ag2Zn", "space_group": "P-62m", "share_of_atoms": 0.562, "formation_energy_eV_per_atom": -0.038, "structure_is_from": "Alexandria"}, {"formula": "Ag", "share_of_atoms": 0.375}, {"formula": "Sn", "share_of_atoms": 0.062}], "energy_above_that_mixture_meV_per_atom": 28}, "structure": {"cell": {"a": 4.122, "c": 16.066}, "sites": [["Ag", "1a", 0, 0, 0], ["Ag", "1b", 0, 0, 0.5], ["Ag", "2g", 0, 0, 0.243], ["Ag", "4i", 0, 0.5, 0.1214], ["Ag", "4i", 0, 0.5, 0.365], ["Zn", "1c", 0.5, 0.5, 0], ["Zn", "2h", 0.5, 0.5, 0.2435], ["Sn", "1d", 0.5, 0.5, 0.5]], "relaxed_in": "r²SCAN", "before_relaxation": {"source": "a calculated one from the Alexandria database", "space_group": "P4/mmm", "cell": {"a": 4.089, "c": 16.897}, "sites": [["Ag", "1a", 0, 0, 0], ["Ag", "1b", 0, 0, 0.5], ["Ag", "2g", 0, 0, 0.2434], ["Ag", "4i", 0, 0.5, 0.1214], ["Ag", "4i", 0, 0.5, 0.3652], ["Zn", "1c", 0.5, 0.5, 0], ["Zn", "2h", 0.5, 0.5, 0.2444], ["Sn", "1d", 0.5, 0.5, 0.5]]}}, "notes_on_the_results": {"notes": ["The relaxed crystal is itself among the listed phases, one from Alexandria.", "No lower state came from starting with parallel spins."]}, "run_times": {"relaxation_and_ground_state": ["The learned potential PET-MAD, first guess at the structure, which DFT may not use (16 atoms): 9 s on 4 vCPUs (AMD EPYC).", "r²SCAN single point, 4 runs (16 atoms): from 16 s (32 k-points, spin-polarised) to 43 s (144 k-points, spin-polarised, light settings) on 4 vCPUs (Intel Xeon), summing to 1.9 min.", "r²SCAN single point (16 atoms, 768 k-points): 38 s on 16 vCPUs (Intel Xeon).", "r²SCAN relaxation, 2 runs (16 atoms, 5 steps): 25 s (243 k-points) and 45 s (768 k-points) on 16 vCPUs (Intel Xeon).", "r²SCAN single point with band energies (16 atoms, 196 k-points, bands at 102 k-points): 31 s on 16 vCPUs (Intel Xeon).", "r²SCAN single point with density of states (16 atoms, 98 k-points, 784-point k-mesh for the density of states): 18 s on 16 vCPUs (Intel Xeon).", "r²SCAN+SOC single point with density of states (16 atoms, 98 k-points, 784-point k-mesh for the density of states): 69 s on 16 vCPUs (Intel Xeon).", "Together these used 68 vCPU-minutes."]}}